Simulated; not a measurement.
{"formula": "Nb2VB6", "space_group": "P6/mmm", "property": "orbital make-up of the electronic states", "method": {"name": "r²SCAN, with Löwdin's projections of the states", "program": "our DFT code", "known_error": "In our tests on 61 crystals, our DFT code and VASP agreed within 0.05 eV on a centre and 1 point on a share nine times in ten, but another choice of orbitals often changes a share by 10 to 60% of itself, and typically moves a centre by 0.1 eV, or by 0.3 for an early metal's d and 0.7 for a metal's p."}, "notes": ["Our DFT code projects the states on free atoms' orbitals, made orthogonal by Löwdin's method, and our own script averages over energy, so counts and shares are approximate.", "A shell's centre is the mean energy of the middle 80% of its filled states, over all its element's atoms, and its marks are the means around their 10% and 90% points. Its count includes its share of the bonds, so a formally empty shell has one too.", "Energies are from the Fermi level, and states are counted down to −17 eV. A shell may have gaps between its marks, so its centre is a mean and needn't be a level. Weight in a distant band can pull a mark far out, and the centre too.", "Densities of states are of both spins, and are converged to about 5%, except beside narrow peaks and in dips. Those at the Fermi level are averaged over about 0.1 eV, so beside a steep edge they take in its tail.", "The rest of the states lies in shells that aren't named, such as most elements' outer s, or in no orbital, as between the atoms. Most metals' empty p shells aren't projected on, so their neighbours' counts and shares take in part of that weight."], "values": {"filled_shells": {"Nb 4d": {"electrons_per_atom": 4.1, "centre_eV": -4.57, "lower_mark_eV": -10.0, "upper_mark_eV": -0.8}, "V 3d": {"electrons_per_atom": 3.9, "centre_eV": -3.37, "lower_mark_eV": -8.0, "upper_mark_eV": -0.4}, "B 2p": {"electrons_per_atom": 2.5, "centre_eV": -6.25, "lower_mark_eV": -10.9, "upper_mark_eV": -3.3}}, "states_at_the_fermi_level_per_eV_per_atom": 0.35, "mean_states_per_eV_per_atom_in_ranges_from_the_fermi_level": {"−1.5 to 0 eV": 0.22, "−0.3 to 0 eV": 0.3, "0 to 0.3 eV": 0.41, "0 to 1.5 eV": 0.54}, "shares_at_the_fermi_level_percent": {"Nb 4d": 43, "V 3d": 36, "B 2p": 18, "the rest": 3}, "states_at_the_fermi_level_per_eV_per_atom_of_its_element": {"Nb 4d": 0.68, "V 3d": 1.15, "B 2p": 0.095}}, "structure": {"cell": {"a": 3.066, "c": 9.666}, "sites": [["Nb", "2e", 0, 0, 0.3261], ["V", "1a", 0, 0, 0], ["B", "2d", "1/3", "2/3", 0.5], ["B", "4h", "1/3", "2/3", 0.1532]], "relaxed_in": "r²SCAN", "starting_structure": "a calculated one, made by putting other elements into a structure from the Materials Project or the Crystallography Open Database and relaxing it with the learned potential PET-OMat"}, "ground_state": {"method": "r²SCAN", "program": "our DFT code", "energy_above_hull_meV_per_atom": 14, "magnetic_order": "none"}, "notes_on_the_results": {"notes": ["Within 1.5 eV of the Fermi level the density of states, per eV and atom and averaged over about 0.1 eV, is highest (0.74) at +0.90 eV. Within 1.5 eV of the Fermi level it is lowest (0.091) at the lower end of that range."]}, "run_times": {"this_property": ["Our DFT code, r²SCAN single point with density of states (9 atoms, 676 k-points, 4,375-point k-mesh for the density of states): 19 s on 4 vCPUs (AMD EPYC)."]}}